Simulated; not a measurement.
{"formula": "SrCa3Te4", "space_group": "Cmmm", "property": "point defect", "of": {"defect": "Ca on Sr's site"}, "method": {"name": "DD-RSH-CAM supercell at one k-point, with the atoms held where r²SCAN+rVV10 left them after a search in PBEsol, and corrected for its size", "program": "VASP 6.6.1, with our DFT code for the band gap and the permittivities, and pydefect 0.10.1 for the correction"}, "notes": ["Charges from +2 to −2 were calculated, in a supercell of 48 atoms whose images lie 12.0 Å apart. There, at one mean-value k-point, away from Γ, VASP relaxed 15 defect structures with PBEsol, and then, with r²SCAN+rVV10, the best at each charge that the defect held. A relaxation stops, often at its first step in the second functional, once it is predicted to gain under 4 meV more in the first or 8 meV in the second, and that gain is counted. One that runs out of steps may have up to 50 meV left. The size correction (after Kumagai and Oba) uses a static permittivity of 11.2.", "An electron that might trap itself beside it wasn't sought. Only the nearest neighbours are listed, so longer bonds may be left out.", "The remaining notes are on the crystal's structure and ground state.", "The gap in r²SCAN+rVV10 is typically 20 to 30% too narrow, by our tests.", "With spin–orbit coupling a gap in r²SCAN+rVV10 is usually too narrow, so it needn't be nearer the real one than the gap without."], "values": {"host_band_gap_eV": 2.76, "stable_charges": [0], "transition_levels": []}, "structure": {"cell": {"a": 9.095, "b": 12.858, "c": 4.545}, "sites": [["Sr", "2a", 0, 0, 0], ["Ca", "2b", 0.5, 0, 0], ["Ca", "4f", 0.25, 0.25, 0.5], ["Te", "4h", 0.2586, 0, 0.5], ["Te", "4i", 0, 0.2543, 0]], "relaxed_in": "r²SCAN+rVV10", "starting_structure": "a calculated one from the Alexandria database"}, "ground_state": {"method": "r²SCAN+rVV10", "program": "our DFT code", "energy_above_hull_meV_per_atom": 9, "magnetic_order": "none"}, "notes_on_the_results": {"notes": ["VASP then ran DD-RSH-CAM on one of the defect's structures and on the perfect cell, with the atoms held. Those are the states that were stable in r²SCAN or might become so, and the hybrid hasn't tested any other charge. The valence-band top is the perfect cell's highest level, moved by r²SCAN's step from its k-point to the true top, and the gap of 2.8 eV is DD-RSH-CAM's by our DFT code. These values leave out spin–orbit coupling, which narrows the ground state's gap by 0.27 eV. DD-RSH-CAM's share of exact exchange falls from 100% at short range to 17% at long range, which is the inverse of the crystal's electronic permittivity, and is half way between at 0.4 Å.", "The defect is neutral at every Fermi level, with no level found in the gap. No positive state was found to be stable in the gap. No negative state was found to be stable in the gap.", "Counting from the valence-band top, the study from r²SCAN+rVV10's energies, in HSE06's gap of 2.3 eV, has no level in the gap.", "At a charge of 0, it has 6 Te at 3.20 Å, where Sr had 6 Te at 3.27 Å."], "on_the_method": {"known_error": "This sort of defect wasn't checked systematically, but donors' levels deeper than 0.1 eV were 0.4 eV from measured ones on average, and anion vacancies' 0.2 eV."}}, "run_times": {"this_property": ["Our DFT code, r²SCAN DFPT permittivity and Born charges with their ground state (8 atoms, 54 k-points, further k-points of its own for the field's response): 34 s on 16 vCPUs (AMD EPYC).", "Our DFT code, RPA@r²SCAN dielectric matrix at one q-point with its ground state (8 atoms, 2 k-points, 1,109 empty bands, 150 eV screening cutoff): 18 s on 16 vCPUs (Intel Xeon).", "Our DFT code, DD-RSH-CAM single point (8 atoms, 45 k-points): 82 s on 16 vCPUs (Intel Xeon).", "Our DFT code, DD-RSH-CAM's screened stand-in single point with band energies (8 atoms, 45 k-points, bands at 1 k-point): 40 s on 16 vCPUs (Intel Xeon).", "Our DFT code, r²SCAN single point, 2 runs (8 atoms): 9 s (32 k-points) and 18 s (128 k-points) on 4 vCPUs (AMD EPYC).", "Our DFT code, r²SCAN single point with band energies, 2 runs (8 atoms, 32 k-points): 10 s (bands at 15 k-points) and 16 s (bands at 63 k-points) on 4 vCPUs (AMD EPYC).", "Our DFT code, HSE06 single point with band energies (8 atoms, 45 k-points, bands at 1 k-point): 47 s on 16 vCPUs (Intel Xeon).", "Our DFT code, r²SCAN single point with band energies (8 atoms, 105 k-points, bands at 4 k-points): 10 s on 4 vCPUs (Intel Xeon).", "Our DFT code, r²SCAN DFPT Γ-point phonons, permittivity and Born charges with their ground state (8 atoms, 54 k-points, further k-points of its own for the field's response): 1.9 min on 16 vCPUs (Intel Xeon).", "pydefect, finite-size charge corrections, 16 runs: 2 to 3 s each on 4 vCPUs, summing to 34 s.", "Its runs, timed or not, include those on the perfect crystal, and the semilocal search for the defect's structures."]}}